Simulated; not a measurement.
{"formula": "Rb2TlAgCl6", "space_group": "P2_1/c", "property": "relaxed structure and formation energy", "method": {"name": "r²SCAN+rVV10", "program": "our DFT code"}, "notes": ["A learned potential took the relaxation's first steps, and DFT finished it. No distortion of lower symmetry was looked for, except any that an order of spins or orbitals brings, so the crystal may be unstable against one.", "The values with spin–orbit coupling rest on a further run, with no atom moved. All the others leave it out. In our tests on six compounds, our DFT code and VASP differed by 0.01 eV per atom on average in the coupling's effect on the formation energy.", "The hull is built from a list of measured and predicted phases of these elements, in the same method. Most of those were relaxed by a learned potential and then loosely by DFT, which in a few left the potential's cell as it was.", "In our tests the cohesive energies of 22 transition metals missed by 0.4 eV per atom on average, and a compound carries its elements' errors in proportion.", "Without spin–orbit coupling, which lowers free atoms of Tl, Pb, Bi and Po, the cohesive energy is too high.", "A label such as Cl1 counts that element's sites, in the structure's order.", "The formation energy is relative to bcc Rb, hcp Tl, fcc Ag and Cl₂ molecules.", "r²SCAN+rVV10 puts Cu's and Ag's filled d levels too high, so such a compound's gap is typically 1 to 2 eV too narrow, and can close."], "caution": "Some of these results are doubtful; see the notes after them.", "values": {"formation_energy_eV_per_atom": -1.502, "energy_above_hull_meV_per_atom": 0, "cohesive_energy_eV_per_atom": 3.01, "band_gap_eV": 0.52, "gap_is_direct": true, "least_direct_gap_eV": 0.52, "density_g_per_cm3": 4.15, "volume_Å3_per_atom": 27.87, "magnetic_order": "none", "formation_energy_with_spin_orbit_eV_per_atom": -1.492, "band_gap_with_spin_orbit_eV": 0.51, "least_direct_gap_with_spin_orbit_eV": 0.51, "dimensions_of_bonding": 3, "is_polar": false, "nearest_neighbours_Å": {"Tl–Cl": 2.61, "Ag–Cl": 2.65, "Rb–Cl": 3.29}, "neighbours": {"Rb": "10 Cl at 3.29 to 4.06 Å [2 more Cl at 4.42 to 4.46 Å]", "Tl": "6 Cl (2 at 2.61 and 4 at 2.62 Å) [TlCl₆ octahedron]", "Ag": "6 Cl (2 at 2.65, 2 at 2.66 and 2 at 2.67 Å) [AgCl₆ octahedron]", "Cl1": "1 Tl at 2.61 Å, 1 Ag at 2.67 Å (Tl–Cl–Ag 163°) and 4 Rb (2 at 3.34 to 3.37 and 2 at 3.93 to 4.06 Å)", "Cl2": "1 Tl at 2.62 Å, 1 Ag at 2.65 Å (Tl–Cl–Ag 157°) and 3 Rb (1 at 3.32, 1 at 3.50 and 1 at 3.59 Å)", "Cl3": "1 Tl at 2.62 Å, 1 Ag at 2.66 Å (Tl–Cl–Ag 156°) and 3 Rb (1 at 3.29, 1 at 3.52 and 1 at 3.55 Å)"}, "lowest_mixture_of_other_formulas": [{"formula": "Rb3Tl2Cl9", "space_group": "R-3c", "share_of_atoms": 0.467, "formation_energy_eV_per_atom": -1.59, "structure_is_by_analogy": true}, {"formula": "Rb3TlCl6", "space_group": "P2_1/c", "share_of_atoms": 0.333, "formation_energy_eV_per_atom": -1.826, "structure_is_from": "the Materials Project"}, {"formula": "AgCl", "space_group": "Fm-3m", "share_of_atoms": 0.2, "formation_energy_eV_per_atom": -0.673, "structure_is_from": "the Materials Project"}], "energy_above_that_mixture_meV_per_atom": -17}, "structure": {"cell": {"a": 7.245, "b": 7.365, "c": 12.684, "beta": 124.55}, "sites": [["Rb", "4e", 0.2636, 0.049, 0.7503], ["Tl", "2a", 0, 0, 0], ["Ag", "2d", 0.5, 0, 0.5], ["Cl", "4e", 0.1929, -0.0014, 0.2471], ["Cl", "4e", 0.2307, 0.7087, 0.0258], ["Cl", "4e", 0.3207, 0.2054, 0.0295]], "relaxed_in": "r²SCAN+rVV10", "before_relaxation": {"source": "a calculated one from the Alexandria database", "space_group": "P2_1/c", "cell": {"a": 7.426, "b": 7.545, "c": 12.935, "beta": 124.87}, "sites": [["Rb", "4e", 0.262, 0.0473, 0.7503], ["Tl", "2a", 0, 0, 0], ["Ag", "2d", 0.5, 0, 0.5], ["Cl", "4e", 0.1879, 0.0046, 0.2468], ["Cl", "4e", 0.2381, 0.7133, 0.0294], ["Cl", "4e", 0.3176, 0.2086, 0.0317]]}}, "notes_on_the_results": {"notes": ["With a gap as narrow as this crystal's, r²SCAN+rVV10 can put the wrong valley lowest, as it does in Ge.", "Through its 6 Cl, Tl shares corners with 6 Ag. Through its 6 Cl, Ag shares corners with 6 Tl. That count leaves out Rb.", "Learned potentials relaxed some other structures of this formula and put them higher, and DFT didn't calculate them, so one may still be lower. The nearest is in space group Fm-3m, and is estimated to lie about 10 meV per atom higher.", "The relaxed crystal is itself among the listed phases, one from Alexandria.", "No moments survive from a start with parallel spins.", "The band gap is direct, at Γ.", "Spin–orbit coupling changes the gap by at most a third, and on average narrows the direct gaps by under a third of the least one, so the bands are taken not to be inverted by it."], "on_the_method": {"known_error": "On compounds with a large volume per atom in our tests, it missed measured formation enthalpies by 0.06 eV per atom and volumes by 1.7% on average. Its competing phases and elements may have used any of our builds. Put on one zero, their energies agreed within 0.13 meV per atom in nine of ten, but about one magnetic run in fifty ended in another state."}}, "run_times": {"relaxation_and_ground_state": ["The learned potential PET-MAD, first guess at the structure, which DFT may not use (20 atoms): 17 s on 4 vCPUs (AMD EPYC).", "Our DFT code, r²SCAN+rVV10 single point, 3 runs (20 atoms): from 6 s (18 k-points, spin-polarised) to 18 s (96 k-points) on 16 vCPUs (Intel Xeon), summing to 36 s.", "Our DFT code, r²SCAN+rVV10 single point (20 atoms, 24 k-points): 15 s on 4 vCPUs (Intel Xeon).", "Our DFT code, r²SCAN+rVV10 relaxation (20 atoms, 36 k-points, 5 steps): 44 s on 16 vCPUs (Intel Xeon).", "Our DFT code, r²SCAN+rVV10 single point with band energies, 2 runs (20 atoms, 36 k-points): 18 s (bands at 25 k-points) and 25 s (bands at 91 k-points) on 16 vCPUs (Intel Xeon).", "Our DFT code, r²SCAN+rVV10+SOC single point with band energies, 2 runs (20 atoms, 24 k-points): 24 s (bands at 12 k-points) and 34 s (with a search for the band edges over many further k-points) on 16 vCPUs (Intel Xeon).", "Together these used 50 vCPU-minutes."]}}